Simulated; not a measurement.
{"formula": "Ag7NbS6", "space_group": "P1", "property": "effective masses", "method": {"name": "r²SCAN without spin–orbit coupling or phonons, as the bare bands' conductivity masses, averaged over each edge's carriers at 300 K", "program": "The DFT code and BoltzTraP2 26.3.1", "known_error": "In our tests against HSE06 with spin–orbit coupling, r²SCAN's mean masses were 8% off for the electrons of 12 semiconductors and 13% off for the holes of nine, which were mostly too light."}, "notes": ["A carrier's mass is the harmonic mean over directions.", "The distance to the next band is the least at one k-point, among the states within 0.1 eV of the edge.", "Coordinates of k are in the reciprocal axes of the conventional cell.", "The remaining notes are on the crystal's structure and ground state.", "r²SCAN puts Cu's and Ag's filled d levels too high, so such a compound's gap is typically 0.6 to 1.1 eV too narrow, and can close."], "caution": "The crystal's structure or ground state is in some doubt; see the notes after the results.", "values": {"electron_mass_mₑ": 0.29, "electron_masses_by_direction_mₑ": {"at 18° from c": 0.25, "at 15° from b": 0.29, "at 23° from a": 0.35}, "electron_density_of_states_mass_mₑ": 0.28, "effective_density_of_conduction_states_at_300_K_per_cm3": 3.7e+18, "conduction_bottom_at": "Γ", "distance_to_the_next_conduction_band_eV": 0.31, "hole_mass_mₑ": 1.7, "hole_masses_by_direction_mₑ": {"at 11° from [101]": 1.1, "at 26° from [110]": 2.1, "at 24° from [111]": 2.9}, "hole_density_of_states_mass_mₑ": 2.8, "effective_density_of_valence_states_at_300_K_per_cm3": 1.2e+20, "valence_top_at": "near k = (−0.4, 0.29, 0.45)", "distance_to_the_next_valence_band_eV": 0.09}, "structure": {"cell": {"a": 7.506, "b": 7.463, "c": 7.689, "alpha": 92.14, "beta": 120.69, "gamma": 119.15}, "sites": [["Ag", "1a", 0, 0, 0], ["Ag", "1a", 0.0956, 0.7987, 0.3545], ["Ag", "1a", 0.3599, 0.872, 0.1706], ["Ag", "1a", 0.4485, 0.008, 0.8245], ["Ag", "1a", 0.5487, 0.3218, 0.4184], ["Ag", "1a", 1.0346, 0.0514, 0.6102], ["Ag", "1a", 1.0335, 0.4247, 0.7789], ["Nb", "1a", 1.0338, 0.3033, 0.3115], ["S", "1a", 0.3241, 0.4557, 0.6839], ["S", "1a", 0.271, 0.4346, 0.1799], ["S", "1a", 0.5843, 0.0396, 0.5766], ["S", "1a", 0.749, 0.3916, 0.1817], ["S", "1a", 0.7698, 0.9152, 0.1782], ["S", "1a", 1.023, 0.7718, 0.7783]], "relaxed_in": "r²SCAN", "starting_structure": "a calculated one from the Materials Project"}, "ground_state": {"method": "r²SCAN", "program": "dft", "energy_above_hull_meV_per_atom": 33, "magnetic_order": "none"}, "notes_on_the_results": {"notes": ["The remaining notes are on the crystal's structure and ground state.", "The crystal's relaxation moved far from the starting structure."]}, "run_times": {"this_property": ["r²SCAN single point with band energies, 5 runs (14 atoms, 36 k-points): from 30 s (bands at 320 k-points) to 55 s (bands at 308 k-points) on 16 vCPUs (Intel Xeon), summing to 3.4 min.", "r²SCAN single point with band energies (14 atoms, 36 k-points, bands at 1 k-point): 21 s on 4 vCPUs (Intel Xeon).", "BoltzTraP2, band interpolation and Boltzmann transport (14 atoms, 5 bands, 640 irreducible k-points): 11 s on 4 vCPUs (AMD EPYC).", "Together these used 57 vCPU-minutes."]}}